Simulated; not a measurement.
{"formula": "ErSeI", "space_group": "Pmmn", "property": "orbital make-up of the electronic states", "method": {"name": "r²SCAN+rVV10, with Löwdin's projections of the states", "program": "our DFT code", "known_error": "In our tests on 61 crystals, our DFT code and VASP agreed within 0.05 eV on a centre and 1 point on a share nine times in ten, but another choice of orbitals often changes a share by 10 to 60% of itself, and typically moves a centre by 0.1 eV, or by 0.3 for an early metal's d and 0.7 for a metal's p."}, "notes": ["Our DFT code projects the states on free atoms' orbitals, made orthogonal by Löwdin's method, and our own script averages over energy, so counts and shares are approximate.", "A shell's centre is the mean energy of the middle 80% of its filled states, over all its element's atoms, and its marks are the means around their 10% and 90% points. Its count includes its share of the bonds, so a formally empty shell has one too.", "Energies are from the valence-band top, and states are counted down to −17 eV. A shell may have gaps between its marks, so its centre is a mean and needn't be a level. Weight in a distant band can pull a mark far out, and the centre too.", "The shares of the highest filled and the lowest empty state are means over any states that are degenerate with them. Those within 0.3 eV can differ, since a flatter band nearby can outweigh that state.", "The rest of the states lies in shells that aren't named, such as most elements' outer s, or in no orbital, as between the atoms. Most metals' empty p shells aren't projected on, so their neighbours' counts and shares take in part of that weight.", "The d shell of Er is wide enough to take in part of the neighbours' states, so its weight in the filled states can be too high.", "These states are calculated without spin–orbit coupling, which would split I 5p and Se 4p.", "The remaining notes are on the crystal's structure and ground state.", "Er is calculated as trivalent, with its 4f electrons held in the core, so their moment and levels are left out. Its PAW file is pslibrary's, regenerated with an added f projector that was set by agreement with VASP.", "The gap in r²SCAN+rVV10 is usually too narrow, but the 4f levels that are left out, above all Pr's and Tb's, can really lie inside a wide gap, and make the real one narrower still.", "With spin–orbit coupling a gap in r²SCAN+rVV10 is usually too narrow, so it needn't be nearer the real one than the gap without.", "The ground state's values with spin–orbit coupling are our DFT code's without it, plus the changes that VASP finds in r²SCAN, since our DFT code can't add it with our PAW files that hold 4f electrons in the core."], "caution": "The crystal's structure or ground state is in some doubt; see the notes after the results.", "values": {"filled_shells": {"Er 5d": {"electrons_per_atom": 1.8, "centre_eV": null, "lower_mark_eV": null, "upper_mark_eV": -1.0}, "Se 4p": {"electrons_per_atom": 4.7, "centre_eV": -1.83, "lower_mark_eV": -3.3, "upper_mark_eV": -0.6}, "I 5p": {"electrons_per_atom": 5.3, "centre_eV": -1.54, "lower_mark_eV": -2.7, "upper_mark_eV": -0.5}}, "shares_within_0.3_eV_of_the_valence_band_top_percent": {"I 5p": 54, "Se 4p": 41, "Er 5d": 4, "the rest": 1}, "shares_within_0.3_eV_of_the_conduction_band_bottom_percent": {"Er 5d": 79, "Se 4p": 8, "I 5p": 7, "the rest": 7}, "shares_of_the_highest_filled_state_percent": {"Se 4p": 55, "I 5p": 44, "the rest": 1}, "shares_of_the_lowest_empty_state_percent": {"Er 5d": 77, "Se 4p": 10, "I 5p": 1, "the rest": 13}}, "structure": {"origin_choice": 2, "cell": {"a": 4.162, "b": 5.569, "c": 8.831}, "sites": [["Er", "2a", 0.25, 0.25, 0.1246], ["Se", "2b", 0.25, 0.75, 0.0919], ["I", "2b", 0.25, 0.75, 0.6314]], "relaxed_in": "r²SCAN+rVV10", "starting_structure": "a calculated one from the Materials Project"}, "ground_state": {"method": "r²SCAN+rVV10", "program": "our DFT code", "energy_above_hull_meV_per_atom": 0, "magnetic_order_without_4f_moments": "none"}, "notes_on_the_results": {"notes": ["Part of Er 5d lies far down, among the s bands, which pull its lower mark down to −11.1 eV, and can pull its centre too, which comes out at −2.90 eV, so neither is given as a value.", "The remaining notes are on the crystal's structure and ground state.", "The ground state's band edges weren't searched for again with spin–orbit coupling, so its gap with that may be too wide."]}, "run_times": {"this_property": ["Our DFT code, r²SCAN+rVV10 single point with density of states (6 atoms, 90 k-points, 910-point k-mesh for the density of states): 18 s on 16 vCPUs (AMD EPYC)."]}}